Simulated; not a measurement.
{"formula": "V6MoRu", "space_group": "Amm2", "property": "orbital make-up of the electronic states", "method": {"name": "r²SCAN, with Löwdin's projections of the states", "program": "our DFT code", "known_error": "In our tests on 61 crystals, our DFT code and VASP agreed within 0.05 eV on a centre and 1 point on a share nine times in ten, but another choice of orbitals often changes a share by 10 to 60% of itself, and typically moves a centre by 0.1 eV, or by 0.3 for an early metal's d and 0.7 for a metal's p."}, "notes": ["Our DFT code projects the states on free atoms' orbitals, made orthogonal by Löwdin's method, and our own script averages over energy, so counts and shares are approximate.", "A shell's centre is the mean energy of the middle 80% of its filled states, over all its element's atoms, and its marks are the means around their 10% and 90% points. Its count includes its share of the bonds, so a formally empty shell has one too.", "Energies are from the Fermi level, and states are counted down to −12 eV, or −17 for V 3d and Mo 4d. A shell may have gaps between its marks, so its centre is a mean and needn't be a level. Weight in a distant band can pull a mark far out, and the centre too.", "Densities of states are of both spins, and are converged to about 5%, except beside narrow peaks and in dips. Those at the Fermi level are averaged over about 0.1 eV, so beside a steep edge they take in its tail.", "The rest of the states lies in shells that aren't named, such as most elements' outer s, or in no orbital, as between the atoms. Most metals' empty p shells aren't projected on, so their neighbours' counts and shares take in part of that weight."], "structure": {"cell": {"a": 4.32, "b": 8.291, "c": 6.021}, "sites": [["V", "2a", 0, 0, 0], ["V", "2b", 0.5, 0, 0.2459], ["V", "4d", 0, 0.2462, 0.2477], ["V", "4e", 0.5, 0.2466, 0.9978], ["Mo", "2a", 0, 0, 0.4946], ["Ru", "2b", 0.5, 0, 0.7528]], "relaxed_in": "r²SCAN", "starting_structure": "a calculated one from the Alexandria database"}, "values": {"filled_shells": {"V 3d": {"electrons_per_atom": 3.9, "centre_eV": -1.52, "lower_mark_eV": -3.5, "upper_mark_eV": -0.3}, "Mo 4d": {"electrons_per_atom": 5.4, "centre_eV": -2.47, "lower_mark_eV": -4.2, "upper_mark_eV": -0.8}, "Ru 4d": {"electrons_per_atom": 7.3, "centre_eV": -3.24, "lower_mark_eV": -4.3, "upper_mark_eV": -1.5}}, "states_at_the_fermi_level_per_eV_per_atom": 1.04, "mean_states_per_eV_per_atom_in_ranges_from_the_fermi_level": {"−1.5 to 0 eV": 1.4, "−0.3 to 0 eV": 1.25, "0 to 0.3 eV": 0.75, "0 to 1.5 eV": 0.84}, "shares_at_the_fermi_level_percent": {"V 3d": 78, "Mo 4d": 5, "Ru 4d": 4, "the rest": 13}, "states_at_the_fermi_level_per_eV_per_atom_of_its_element": {"V 3d": 1.08, "Mo 4d": 0.46, "Ru 4d": 0.3}}, "ground_state": {"method": "r²SCAN", "program": "our DFT code", "energy_above_hull_meV_per_atom": 36, "magnetic_order": "none"}, "notes_on_the_results": {"notes": ["Within 1.5 eV of the Fermi level the density of states, per eV and atom and averaged over about 0.1 eV, is highest (1.58) at −1.00 eV. It stays above half of that from −2.63 to +0.13 eV, which reaches beyond those 1.5 eV. Within 1.5 eV of the Fermi level it is lowest (0.43) at +0.40 eV.", "The remaining notes are on the crystal's structure and ground state.", "Another structure of this formula, one from OQMD in space group P4/mmm, lies 20 meV per atom below the crystal."]}, "run_times": {"this_property": ["Our DFT code, r²SCAN single point with density of states (8 atoms, 392 k-points, 2,940-point k-mesh for the density of states): 42 s on 16 vCPUs (Intel Xeon)."]}}